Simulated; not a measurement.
{"formula": "Sr2Pt3Ge", "space_group": "R-3m", "property": "band gap", "method": {"name": "HSE06, without phonons or spin–orbit coupling", "program": "dft", "known_error": "In our tests HSE06 closed several narrow gaps, of up to 0.3 eV, and an optical one of 0.75 eV. A zero can also be false where the real crystal has a lower symmetry."}, "values": {"band_gap_eV": 0.0, "band_gap_with_spin_orbit_eV": null}, "structure": {"cell": {"a": 5.7, "c": 12.783}, "sites": [["Sr", "6c", 0, 0, 0.376], ["Pt", "9d", 0.5, 0, 0.5], ["Ge", "3a", 0, 0, 0]], "relaxed_in": "r²SCAN", "starting_structure": "a calculated one from the Alexandria database"}, "ground_state": {"method": "r²SCAN", "program": "dft", "energy_above_hull_meV_per_atom": 97, "band_gap_eV": 0.0, "band_gap_with_spin_orbit_eV": 0.0, "magnetic_order": "none"}, "notes_on_the_results": {"notes": ["HSE06 with spin–orbit coupling wasn't run, since so plain a metal would have no gap with it either."]}, "run_times": {"this_property": ["HSE06 single point with band energies (6 atoms, 5×5×5 k-mesh, bands at 9 k-points): 23 s on 16 vCPUs (AMD EPYC)."]}}